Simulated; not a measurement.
{"material": "amorphous Mg₀.₆Zr₀.₄O₁.₄ on Ga₂AsP", "family": "amorphous insulators on silicon, germanium and other cubic channels", "design": {"channel": "Ga2AsP", "host": "Mg", "guest": "Zr", "share": 0.4, "nitrogen": 0}, "what": "one periodic stack of amorphous Mg₀.₆Zr₀.₄O₁.₄ and Ga₂AsP(001), with two interfaces", "formula": "Ga48Mg34Zr23As20O92P20", "method": "A stack is periodic, with two abrupt interfaces on Ga₂AsP(001), and has no native oxide, interlayer, hydrogen or fixed charge. Both of the channel's faces end in Ga. The insulator has just enough extra anions to take the electrons of the faces' cut bonds. The channel is an unstrained, ordered cell of eight atoms, and not a random alloy. The insulator was melted and quenched between the faces by the learned potential PET-MAD, with every mass set to 25 u, under restraints that keep the channel whole, its back bonds free of anions, the anions apart and the film unpolarised. Then r²SCAN relaxed it for up to about eight steps at one k-point, with the channel's inner planes held, and lined up the two sides by the potentials at their atoms. The insulator's edges are medians over 6 cells of the glass alone, which PET-MAD quenched and r²SCAN relaxed. They are from PBE0 with 1/ε∞ of exact exchange, in one snapshot of PET-MAD's zero-point and 300 K vibrations. The channel's edges are HSE06's at r²SCAN's lattice, with the valence edge raised as spin–orbit coupling raises r²SCAN's. The code is our DFT code, but for the channel's lattice and spin–orbit shift and the glass's ε∞, which are VASP's.", "check_against_measurements": {"summary": "This method failed its check, against internal photoemission from one group on 12 channels and photoemission from seven groups on silicon. Between channels, a change in the insulator's conduction edge over the channel's valence edge was 0.68 eV off (root mean square), where 0.5 was allowed and predicting no change gives 0.70. A change of insulator was 0.69 eV off for electrons, against 0.64, and 0.87 for holes, against 0.92. Without silica, both were about twice as far off as predicting no change. Against internal photoemission, the conduction edges of insulators other than silica lay 0.5 eV too low on silicon, on average, and 0.5 eV too high on germanium. Barriers for holes were 0.7 eV too high on average, and Al₂O₃'s and HfO₂'s on silicon 0.9 to 2.3 eV too high. Nine of the alloy channels weren't compared, SiGe among them. The channel's gap, which the barrier for electrons subtracts, is unchecked, as are the density, the permittivity and the bonds.", "properties": {}}, "caveats": ["The potential feels no long-range field, and it sets where the ions near the interface end up, and so the interface's dipole. Melting eight pairs again in r²SCAN moved their mean barriers by up to 0.7 eV, and the standard errors leave that out.", "A stack has a gap if r²SCAN gives it over 0.3 eV at its one k-point. The others are averaged in, and the mean is unsound if they are the majority.", "By our own rule, a cell is partly crystallised if its cations' strongest Bragg peak is over half a perfect crystal's. Glassy ones have 0.15 to 0.4 of it, and some lie between.", "The hybrid's gaps of these glasses can miss those of real films by about 2 eV either way. Silica's is 9.9 eV against a measured 8.9 (Afanas'ev and Stesmans, 2000)."], "this_stack": {"electron_barrier_ev": 1.446, "hole_barrier_ev": 2.758, "r2scan_gap_at_one_k_point_ev": 1.899}, "mean_of_all_stacks": {"electron_barrier_ev": 1.433, "hole_barrier_ev": 2.771, "percent_with_a_gap": 100.0}, "partly_crystallised": false, "strongest_bragg_peak_of_the_cations": 0.273, "mean_atom_of_the_channel_faces": {"bonds_to_insulator_anions": 2.0, "bonds_to_insulator_cations": 0.25, "bonds_along_the_face": 0.0, "share_with_under_four_bonds": 0.0}, "largest_force_left_ev_angstrom": 0.071, "quench_ps": 13.8, "structure_from_learned_potential": {"lattice_angstrom": [[11.115, 0.0, 0.0], [0.0, 11.115, 0.0], [0.0, 0.0, 31.651]], "sites_fractional": [["Ga", 0.0429, 0.0288, 0.4411], ["Ga", 0.2272, 0.2713, 0.435], ["Ga", 0.9769, 0.489, 0.4341], ["Ga", 0.1964, 0.7007, 0.4485], ["Ga", 0.543, 0.0627, 0.4422], ["Ga", 0.7764, 0.2743, 0.4293], ["Ga", 0.5517, 0.4941, 0.4439], ["Ga", 0.7284, 0.7574, 0.4382], ["P", 0.1139, 0.3846, 0.3902], ["As", 0.3755, 0.1395, 0.3979], ["P", 0.1334, 0.8708, 0.4011], ["As", 0.3743, 0.6128, 0.4071], ["P", 0.6367, 0.382, 0.3894], ["As", 0.891, 0.1211, 0.3948], ["P", 0.6172, 0.8955, 0.3991], ["As", 0.8691, 0.64, 0.3947], ["Ga", 0.0057, 0.2488, 0.3487], ["Ga", 0.2525, 0.0002, 0.3538], ["Ga", 0.0086, 0.757, 0.3524], ["Ga", 0.2521, 0.5068, 0.3526], ["Ga", 0.506, 0.2535, 0.3505], ["Ga", 0.7484, 0.0017, 0.352], ["Ga", 0.4944, 0.75, 0.3566], ["Ga", 0.7519, 0.5112, 0.3488], ["P", 0.125, 0.125, 0.3073], ["As", 0.375, 0.375, 0.3073], ["P", 0.125, 0.625, 0.3073], ["As", 0.375, 0.875, 0.3073], ["P", 0.625, 0.125, 0.3073], ["As", 0.875, 0.375, 0.3073], ["P", 0.625, 0.625, 0.3073], ["As", 0.875, 0.875, 0.3073], ["Ga", 0.0044, 0.0, 0.2634], ["Ga", 0.2456, 0.25, 0.2634], ["Ga", 0.0044, 0.5, 0.2634], ["Ga", 0.2456, 0.75, 0.2634], ["Ga", 0.5044, 0.0, 0.2634], ["Ga", 0.7456, 0.25, 0.2634], ["Ga", 0.5044, 0.5, 0.2634], ["Ga", 0.7456, 0.75, 0.2634], ["P", 0.125, 0.375, 0.2195], ["As", 0.375, 0.125, 0.2195], ["P", 0.125, 0.875, 0.2195], ["As", 0.375, 0.625, 0.2195], ["P", 0.625, 0.375, 0.2195], ["As", 0.875, 0.125, 0.2195], ["P", 0.625, 0.875, 0.2195], ["As", 0.875, 0.625, 0.2195], ["Ga", 0.0044, 0.25, 0.1756], ["Ga", 0.2456, 0.0, 0.1756], ["Ga", 0.0044, 0.75, 0.1756], ["Ga", 0.2456, 0.5, 0.1756], ["Ga", 0.5044, 0.25, 0.1756], ["Ga", 0.7456, 0.0, 0.1756], ["Ga", 0.5044, 0.75, 0.1756], ["Ga", 0.7456, 0.5, 0.1756], ["P", 0.125, 0.125, 0.1317], ["As", 0.375, 0.375, 0.1317], ["P", 0.125, 0.625, 0.1317], ["As", 0.375, 0.875, 0.1317], ["P", 0.625, 0.125, 0.1317], ["As", 0.875, 0.375, 0.1317], ["P", 0.625, 0.625, 0.1317], ["As", 0.875, 0.875, 0.1317], ["Ga", 0.009, 0.9969, 0.0891], ["Ga", 0.2477, 0.2495, 0.0887], ["Ga", 0.0071, 0.4971, 0.0855], ["Ga", 0.2491, 0.7474, 0.086], ["Ga", 0.508, 0.9955, 0.0879], ["Ga", 0.7479, 0.2476, 0.0876], ["Ga", 0.5028, 0.5028, 0.0867], ["Ga", 0.7561, 0.7373, 0.0863], ["P", 0.137, 0.375, 0.0423], ["As", 0.3724, 0.1182, 0.0462], ["P", 0.1176, 0.8679, 0.0434], ["As", 0.3982, 0.6448, 0.0394], ["P", 0.6124, 0.3583, 0.0443], ["As", 0.8958, 0.1338, 0.0455], ["P", 0.639, 0.8718, 0.0453], ["As", 0.8772, 0.6056, 0.0359], ["Ga", 0.0441, 0.2269, 0.9974], ["Ga", 0.2401, 0.999, 0.0029], ["Ga", 0.9842, 0.7648, 0.9941], ["Ga", 0.2824, 0.4918, 0.0052], ["Ga", 0.4734, 0.2497, 0.998], ["Ga", 0.7848, 0.9856, 0.009], ["Ga", 0.5825, 0.7462, 0.9875], ["Ga", 0.7215, 0.4735, 0.9977], ["O", 0.3281, 0.4205, 0.799], ["Mg", 0.0451, 0.1687, 0.5241], ["Mg", 0.2682, 0.4891, 0.7465], ["O", 0.2322, 0.6306, 0.6609], ["Mg", 0.8216, 0.2032, 0.5896], ["O", 0.2547, 0.9811, 0.5073], ["O", 0.5307, 0.2107, 0.7411], ["O", 0.2484, 0.8079, 0.8929], ["Zr", 0.8429, 0.3698, 0.6739], ["O", 0.3028, 0.3167, 0.4841], ["O", 0.5349, 0.9482, 0.6181], ["O", 0.505, 0.4745, 0.886], ["O", 0.4594, 0.7489, 0.7259], ["O", 0.6117, 0.0091, 0.7013], ["Mg", 0.1354, 0.1906, 0.9156], ["Zr", 0.8126, 0.8968, 0.6558], ["O", 0.7246, 0.364, 0.9476], ["O", 0.9831, 0.2951, 0.6408], ["Zr", 0.1221, 0.7451, 0.6308], ["Zr", 0.6085, 0.0248, 0.8306], ["O", 0.549, 0.4025, 0.4932], ["O", 0.047, 0.5033, 0.7957], ["Mg", 0.3323, 0.2267, 0.609], ["O", 0.9133, 0.9156, 0.8904], ["O", 0.4785, 0.9382, 0.7924], ["O", 0.2218, 0.8171, 0.584], ["Zr", 0.3573, 0.5448, 0.6221], ["Zr", 0.8428, 0.8224, 0.7701], ["Mg", 0.7641, 0.9047, 0.9261], ["O", 0.8731, 0.2287, 0.7272], ["Mg", 0.0404, 0.643, 0.5234], ["O", 0.2403, 0.3946, 0.6217], ["O", 0.8551, 0.9404, 0.7167], ["O", 0.446, 0.0047, 0.8756], ["O", 0.8299, 0.5001, 0.628], ["O", 0.0412, 0.4545, 0.8805], ["Zr", 0.3512, 0.436, 0.9136], ["Mg", 0.6154, 0.0987, 0.64], ["Zr", 0.3183, 0.147, 0.5128], ["Mg", 0.9557, 0.0682, 0.7384], ["O", 0.6747, 0.7875, 0.6568], ["O", 0.1284, 0.0848, 0.7405], ["Mg", 0.2106, 0.0214, 0.6891], ["O", 0.2079, 0.1764, 0.5619], ["Zr", 0.5118, 0.8663, 0.6768], ["Mg", 0.2598, 0.7571, 0.9527], ["O", 0.9844, 0.9959, 0.4946], ["Mg", 0.0464, 0.5914, 0.737], ["O", 0.6633, 0.1817, 0.459], ["O", 0.8291, 0.2307, 0.8774], ["O", 0.1531, 0.113, 0.9731], ["O", 0.7624, 0.8231, 0.4915], ["O", 0.0797, 0.2587, 0.8057], ["Mg", 0.475, 0.9782, 0.9391], ["O", 0.938, 0.7677, 0.6386], ["Mg", 0.6661, 0.4483, 0.6036], ["Zr", 0.9258, 0.5616, 0.8425], ["O", 0.7451, 0.0968, 0.5408], ["O", 0.2085, 0.1588, 0.6521], ["O", 0.4485, 0.7194, 0.6308], ["O", 0.3822, 0.3769, 0.9769], ["O", 0.0476, 0.5925, 0.5888], ["O", 0.5092, 0.4569, 0.6356], ["Mg", 0.7239, 0.2833, 0.829], ["Mg", 0.655, 0.5127, 0.9134], ["O", 0.3382, 0.9074, 0.9692], ["Zr", 0.9812, 0.3531, 0.7646], ["Zr", 0.159, 0.0872, 0.8025], ["Mg", 0.081, 0.1597, 0.6108], ["O", 0.8951, 0.4958, 0.7221], ["O", 0.637, 0.5961, 0.9688], ["O", 0.5109, 0.1655, 0.9476], ["O", 0.8737, 0.3778, 0.4626], ["O", 0.9729, 0.301, 0.5558], ["Zr", 0.9027, 0.0592, 0.8559], ["O", 0.997, 0.7518, 0.7574], ["O", 0.8218, 0.6544, 0.8025], ["O", 0.1337, 0.1589, 0.4661], ["O", 0.2066, 0.9019, 0.8102], ["O", 0.7126, 0.0235, 0.8819], ["O", 0.0778, 0.7368, 0.9468], ["O", 0.3528, 0.5555, 0.5594], ["Zr", 0.6086, 0.2269, 0.5203], ["Mg", 0.1727, 0.4086, 0.8361], ["Mg", 0.4614, 0.045, 0.7414], ["O", 0.6406, 0.6266, 0.4596], ["Zr", 0.8383, 0.9357, 0.5335], ["O", 0.7249, 0.1263, 0.7976], ["O", 0.5789, 0.2127, 0.8596], ["Mg", 0.6762, 0.6641, 0.5178], ["O", 0.7085, 0.7224, 0.7402], ["Zr", 0.3492, 0.8686, 0.8468], ["O", 0.4347, 0.7215, 0.8289], ["Zr", 0.5545, 0.7552, 0.779], ["O", 0.2569, 0.5669, 0.9515], ["O", 0.0836, 0.0861, 0.8668], ["O", 0.5721, 0.5678, 0.7881], ["O", 0.115, 0.4077, 0.7238], ["O", 0.6727, 0.6169, 0.5792], ["Mg", 0.198, 0.3197, 0.6787], ["O", 0.196, 0.7448, 0.5049], ["O", 0.5942, 0.8457, 0.9418], ["O", 0.1534, 0.8588, 0.6765], ["O", 0.3596, 0.3712, 0.7107], ["O", 0.8057, 0.5134, 0.8857], ["Mg", 0.2782, 0.7635, 0.7107], ["O", 0.4734, 0.2019, 0.6467], ["Mg", 0.9026, 0.3742, 0.9104], ["O", 0.2135, 0.6527, 0.7524], ["O", 0.9761, 0.7978, 0.5469], ["O", 0.8648, 0.5808, 0.5308], ["Mg", 0.3963, 0.414, 0.5248], ["O", 0.674, 0.4166, 0.7129], ["Zr", 0.5799, 0.7842, 0.5916], ["O", 0.0458, 0.6984, 0.8548], ["O", 0.2714, 0.5332, 0.8691], ["O", 0.4432, 0.2513, 0.5528], ["Mg", 0.7023, 0.1447, 0.7358], ["O", 0.4909, 0.0839, 0.4975], ["O", 0.7172, 0.3339, 0.5571], ["Mg", 0.8573, 0.405, 0.525], ["O", 0.6932, 0.8698, 0.809], ["O", 0.3299, 0.1485, 0.805], ["Mg", 0.4023, 0.18, 0.8646], ["O", 0.9476, 0.9986, 0.7976], ["O", 0.3648, 0.9517, 0.7027], ["Mg", 0.0668, 0.8371, 0.8937], ["Mg", 0.4272, 0.5406, 0.8309], ["O", 0.8576, 0.862, 0.9783], ["O", 0.5134, 0.7605, 0.5352], ["O", 0.7053, 0.2804, 0.6451], ["Mg", 0.3406, 0.7281, 0.5408], ["O", 0.0103, 0.036, 0.5722], ["O", 0.7669, 0.8332, 0.5818], ["Zr", 0.6814, 0.1913, 0.9206], ["Zr", 0.1234, 0.9102, 0.5408], ["Mg", 0.06, 0.4147, 0.5991], ["O", 0.7404, 0.0692, 0.9603], ["Zr", 0.5234, 0.3315, 0.6847], ["Mg", 0.3926, 0.286, 0.7697], ["O", 0.2787, 0.2798, 0.8913], ["O", 0.8168, 0.4071, 0.7984], ["Zr", 0.8593, 0.6535, 0.5909], ["O", 0.0072, 0.2802, 0.9455], ["Zr", 0.7317, 0.5386, 0.7583], ["Mg", 0.1333, 0.5989, 0.9018], ["O", 0.0805, 0.5818, 0.4658], ["O", 0.7909, 0.0554, 0.6296], ["Mg", 0.1274, 0.7401, 0.7986]]}, "structure_after_r2scan": {"lattice_angstrom": [[11.115, 0.0, 0.0], [0.0, 11.115, 0.0], [0.0, 0.0, 31.651]], "sites_fractional": [["Ga", 0.032, 0.0214, 0.4405], ["Ga", 0.2158, 0.2656, 0.4338], ["Ga", 0.9716, 0.4829, 0.4349], ["Ga", 0.1905, 0.6971, 0.4495], ["Ga", 0.5335, 0.0577, 0.4412], ["Ga", 0.7684, 0.2697, 0.4293], ["Ga", 0.5395, 0.4918, 0.443], ["Ga", 0.7216, 0.7529, 0.4395], ["P", 0.1075, 0.3828, 0.3892], ["As", 0.3693, 0.1378, 0.3969], ["P", 0.1285, 0.8661, 0.4012], ["As", 0.3678, 0.6121, 0.407], ["P", 0.6321, 0.381, 0.3894], ["As", 0.8844, 0.1188, 0.3942], ["P", 0.6146, 0.8924, 0.3986], ["As", 0.8643, 0.6368, 0.3963], ["Ga", 0.0015, 0.2449, 0.3483], ["Ga", 0.2484, 0.9967, 0.3539], ["Ga", 0.005, 0.7532, 0.3529], ["Ga", 0.2489, 0.5047, 0.3525], ["Ga", 0.5035, 0.2511, 0.3505], ["Ga", 0.7448, 0.9991, 0.3516], ["Ga", 0.4934, 0.7487, 0.3566], ["Ga", 0.7494, 0.5091, 0.349], ["P", 0.125, 0.125, 0.3073], ["As", 0.375, 0.375, 0.3073], ["P", 0.125, 0.625, 0.3073], ["As", 0.375, 0.875, 0.3073], ["P", 0.625, 0.125, 0.3073], ["As", 0.875, 0.375, 0.3073], ["P", 0.625, 0.625, 0.3073], ["As", 0.875, 0.875, 0.3073], ["Ga", 0.0044, 0.0, 0.2634], ["Ga", 0.2456, 0.25, 0.2634], ["Ga", 0.0044, 0.5, 0.2634], ["Ga", 0.2456, 0.75, 0.2634], ["Ga", 0.5044, 0.0, 0.2634], ["Ga", 0.7456, 0.25, 0.2634], ["Ga", 0.5044, 0.5, 0.2634], ["Ga", 0.7456, 0.75, 0.2634], ["P", 0.125, 0.375, 0.2195], ["As", 0.375, 0.125, 0.2195], ["P", 0.125, 0.875, 0.2195], ["As", 0.375, 0.625, 0.2195], ["P", 0.625, 0.375, 0.2195], ["As", 0.875, 0.125, 0.2195], ["P", 0.625, 0.875, 0.2195], ["As", 0.875, 0.625, 0.2195], ["Ga", 0.0044, 0.25, 0.1756], ["Ga", 0.2456, 0.0, 0.1756], ["Ga", 0.0044, 0.75, 0.1756], ["Ga", 0.2456, 0.5, 0.1756], ["Ga", 0.5044, 0.25, 0.1756], ["Ga", 0.7456, 0.0, 0.1756], ["Ga", 0.5044, 0.75, 0.1756], ["Ga", 0.7456, 0.5, 0.1756], ["P", 0.125, 0.125, 0.1317], ["As", 0.375, 0.375, 0.1317], ["P", 0.125, 0.625, 0.1317], ["As", 0.375, 0.875, 0.1317], ["P", 0.625, 0.125, 0.1317], ["As", 0.875, 0.375, 0.1317], ["P", 0.625, 0.625, 0.1317], ["As", 0.875, 0.875, 0.1317], ["Ga", 0.0079, 0.998, 0.0891], ["Ga", 0.247, 0.2491, 0.0886], ["Ga", 0.0061, 0.4977, 0.0854], ["Ga", 0.2488, 0.7476, 0.0858], ["Ga", 0.5077, 0.9955, 0.0879], ["Ga", 0.7472, 0.2475, 0.0877], ["Ga", 0.5033, 0.5024, 0.0867], ["Ga", 0.7539, 0.7383, 0.0862], ["P", 0.1354, 0.3746, 0.0424], ["As", 0.3691, 0.1151, 0.0462], ["P", 0.114, 0.866, 0.0437], ["As", 0.3976, 0.6437, 0.0389], ["P", 0.609, 0.3558, 0.0444], ["As", 0.8941, 0.1345, 0.0453], ["P", 0.636, 0.8721, 0.0453], ["As", 0.8721, 0.6037, 0.0359], ["Ga", 0.0414, 0.2277, 0.9972], ["Ga", 0.2344, 0.9974, 0.0027], ["Ga", 0.9781, 0.7629, 0.9947], ["Ga", 0.2801, 0.4901, 0.0048], ["Ga", 0.4681, 0.2484, 0.9981], ["Ga", 0.7818, 0.9859, 0.0092], ["Ga", 0.5741, 0.7435, 0.9883], ["Ga", 0.7154, 0.4714, 0.9972], ["O", 0.3103, 0.4217, 0.7979], ["Mg", 0.0275, 0.1596, 0.5221], ["Mg", 0.2507, 0.4855, 0.7442], ["O", 0.2151, 0.618, 0.6623], ["Mg", 0.8001, 0.2013, 0.5867], ["O", 0.2346, 0.9751, 0.5047], ["O", 0.5101, 0.2105, 0.7416], ["O", 0.2382, 0.8038, 0.8923], ["Zr", 0.8283, 0.3722, 0.672], ["O", 0.2823, 0.3111, 0.484], ["O", 0.5158, 0.9519, 0.6186], ["O", 0.495, 0.4736, 0.885], ["O", 0.4469, 0.7648, 0.7239], ["O", 0.6207, 0.0245, 0.6966], ["Mg", 0.1278, 0.1893, 0.9153], ["Zr", 0.7956, 0.8945, 0.6541], ["O", 0.7153, 0.3607, 0.9475], ["O", 0.9831, 0.3058, 0.6449], ["Zr", 0.1078, 0.7393, 0.6321], ["Zr", 0.6005, 0.02, 0.8312], ["O", 0.5285, 0.3963, 0.4909], ["O", 0.0305, 0.4993, 0.7951], ["Mg", 0.314, 0.2176, 0.6082], ["O", 0.9039, 0.9116, 0.8905], ["O", 0.4673, 0.9356, 0.794], ["O", 0.2005, 0.8183, 0.5851], ["Zr", 0.339, 0.5344, 0.6212], ["Zr", 0.8282, 0.8145, 0.7682], ["Mg", 0.7563, 0.9027, 0.9272], ["O", 0.8586, 0.2266, 0.7265], ["Mg", 0.039, 0.6346, 0.524], ["O", 0.224, 0.3844, 0.6191], ["O", 0.848, 0.9273, 0.7153], ["O", 0.4346, 0.0027, 0.8757], ["O", 0.8162, 0.5001, 0.6261], ["O", 0.0296, 0.4519, 0.8798], ["Zr", 0.3426, 0.4333, 0.9127], ["Mg", 0.6103, 0.1066, 0.6365], ["Zr", 0.3006, 0.1397, 0.5109], ["Mg", 0.9358, 0.0646, 0.7368], ["O", 0.6496, 0.7931, 0.6582], ["O", 0.1095, 0.0825, 0.7392], ["Mg", 0.1957, 0.0185, 0.6883], ["O", 0.1896, 0.1655, 0.5598], ["Zr", 0.5009, 0.9019, 0.6801], ["Mg", 0.251, 0.7543, 0.9521], ["O", 0.9659, 0.9916, 0.493], ["Mg", 0.0316, 0.5885, 0.7371], ["O", 0.6513, 0.1782, 0.4579], ["O", 0.8199, 0.2276, 0.8773], ["O", 0.1487, 0.1132, 0.9733], ["O", 0.743, 0.8206, 0.4932], ["O", 0.066, 0.2566, 0.8053], ["Mg", 0.4666, 0.9759, 0.9392], ["O", 0.9243, 0.7646, 0.6383], ["Mg", 0.6522, 0.4487, 0.6007], ["Zr", 0.914, 0.5605, 0.8421], ["O", 0.7244, 0.0934, 0.5404], ["O", 0.1862, 0.1505, 0.6493], ["O", 0.4189, 0.7078, 0.6243], ["O", 0.3785, 0.3756, 0.9763], ["O", 0.0443, 0.5923, 0.5906], ["O", 0.4965, 0.4547, 0.6344], ["Mg", 0.7119, 0.2796, 0.8296], ["Mg", 0.6447, 0.5105, 0.9134], ["O", 0.3295, 0.9043, 0.9686], ["Zr", 0.9656, 0.3486, 0.7636], ["Zr", 0.1372, 0.0836, 0.8011], ["Mg", 0.0594, 0.1579, 0.6073], ["O", 0.8798, 0.4943, 0.7214], ["O", 0.6329, 0.5951, 0.969], ["O", 0.506, 0.1601, 0.9491], ["O", 0.8699, 0.3687, 0.4628], ["O", 0.9555, 0.2853, 0.5589], ["Zr", 0.8936, 0.0571, 0.857], ["O", 0.9852, 0.747, 0.7593], ["O", 0.8049, 0.6474, 0.8018], ["O", 0.1206, 0.1532, 0.4643], ["O", 0.1961, 0.9019, 0.8099], ["O", 0.7033, 0.019, 0.8823], ["O", 0.0696, 0.7334, 0.9471], ["O", 0.3343, 0.5477, 0.5583], ["Zr", 0.5891, 0.225, 0.5184], ["Mg", 0.1584, 0.4083, 0.835], ["Mg", 0.4136, 0.0595, 0.7546], ["O", 0.6276, 0.6245, 0.4598], ["Zr", 0.8222, 0.935, 0.5353], ["O", 0.71, 0.1249, 0.7972], ["O", 0.5681, 0.2088, 0.8603], ["Mg", 0.6338, 0.6813, 0.5168], ["O", 0.6949, 0.7153, 0.7389], ["Zr", 0.3386, 0.8669, 0.8465], ["O", 0.4228, 0.7198, 0.8277], ["Zr", 0.5411, 0.7536, 0.7772], ["O", 0.2508, 0.5643, 0.9514], ["O", 0.0736, 0.0846, 0.8671], ["O", 0.5531, 0.5651, 0.7848], ["O", 0.0997, 0.4033, 0.7239], ["O", 0.6613, 0.6188, 0.5758], ["Mg", 0.1595, 0.313, 0.6744], ["O", 0.1864, 0.7398, 0.5062], ["O", 0.5863, 0.8435, 0.9427], ["O", 0.1537, 0.8506, 0.678], ["O", 0.3454, 0.3739, 0.7086], ["O", 0.7952, 0.5107, 0.8855], ["Mg", 0.2702, 0.746, 0.7089], ["O", 0.461, 0.2005, 0.6445], ["Mg", 0.8931, 0.3711, 0.9102], ["O", 0.2018, 0.6485, 0.753], ["O", 0.9597, 0.789, 0.5449], ["O", 0.8751, 0.5625, 0.5329], ["Mg", 0.3766, 0.4079, 0.5234], ["O", 0.6609, 0.4041, 0.7121], ["Zr", 0.5602, 0.7808, 0.596], ["O", 0.0343, 0.6956, 0.8547], ["O", 0.2598, 0.53, 0.869], ["O", 0.4251, 0.245, 0.5513], ["Mg", 0.6823, 0.158, 0.7365], ["O", 0.4746, 0.0803, 0.4954], ["O", 0.7003, 0.3326, 0.5539], ["Mg", 0.8467, 0.3946, 0.5247], ["O", 0.6819, 0.8656, 0.8073], ["O", 0.3165, 0.1452, 0.8011], ["Mg", 0.3914, 0.1768, 0.8623], ["O", 0.9405, 0.0041, 0.7979], ["O", 0.3571, 0.9823, 0.7053], ["Mg", 0.0567, 0.8326, 0.8939], ["Mg", 0.4121, 0.5403, 0.8295], ["O", 0.8528, 0.8607, 0.979], ["O", 0.4929, 0.7691, 0.5382], ["O", 0.6987, 0.2784, 0.64], ["Mg", 0.3247, 0.7256, 0.5463], ["O", 0.99, 0.0263, 0.5701], ["O", 0.7531, 0.8328, 0.5836], ["Zr", 0.6724, 0.1885, 0.9211], ["Zr", 0.1066, 0.9034, 0.5395], ["Mg", 0.0454, 0.4152, 0.5987], ["O", 0.7377, 0.0684, 0.9603], ["Zr", 0.5047, 0.3287, 0.6832], ["Mg", 0.3752, 0.2926, 0.7677], ["O", 0.2713, 0.2761, 0.8906], ["O", 0.8004, 0.4014, 0.7973], ["Zr", 0.8486, 0.6531, 0.5871], ["O", 0.0015, 0.2811, 0.9455], ["Zr", 0.7162, 0.532, 0.7575], ["Mg", 0.1227, 0.5947, 0.9021], ["O", 0.0778, 0.5754, 0.4657], ["O", 0.7853, 0.0533, 0.6269], ["Mg", 0.1182, 0.7391, 0.7986]]}, "definitions": "The barrier for holes is the channel's valence edge less the insulator's, and that for electrons is the insulator's conduction edge less the channel's. By our own rule, the glass's valence edge passes over one filled level for every 20 anions, which in oxides usually puts it 0.2 to 0.7 eV under the highest, and with nitrogen can put it further. Its conduction edge passes over up to as many empty levels that are spread over fewer than ten atoms.", "run_times": ["r²SCAN and HSE06 on the channel's crystal in our DFT code (8 atoms): 49 s on 16 vCPUs (AMD EPYC).", "melt, quench and vibrations of the glass with PET-MAD, 6 runs (113 atoms): 1,947 to 2,046 s each on 4 vCPUs (AMD EPYC).", "r²SCAN relaxation of the glass in our DFT code, 6 runs (113 atoms): 136 to 338 s each on 16 vCPUs (AMD EPYC, Intel Xeon).", "levels of the glass in our DFT code, once with HSE06 and twice with dielectric-dependent PBE0, 6 runs (113 atoms): 216 to 600 s each on 16 vCPUs (AMD EPYC, Intel Xeon).", "melt and quench of the insulator on the channel with PET-MAD, 10 runs (237 atoms): 766 to 2,568 s each on 16 vCPUs (AMD EPYC, Intel Xeon).", "r²SCAN relaxation of the stack in our DFT code, 10 runs (237 atoms): 173 to 738 s each on 16 vCPUs (AMD EPYC, Intel Xeon)."]}